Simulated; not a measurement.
{"material": "amorphous SiO₂/largely crystalline HfO₂ with an oxide layer of 50% Dy and 50% In, at 3.6×10¹⁴ cations/cm²", "family": "thinner and thicker dipole layers between amorphous silica and largely crystalline hafnia", "design": {"dopant": "Dy", "codopant": "In", "share": 50, "cations": 4}, "added_cations_1e14_per_cm2": {"Dy": 1.81, "In": 1.81}, "method": "Learned potentials made this structure. NEP89 quenched the two films, and PET-MAD relaxed them, and then, with every mass set to 25 u, melted the middle of the stack at 5000 K, held it at 3200 K for 4.5 ps, cooled it to 1400 K in 9 ps and then to 100 K, and relaxed it. r²SCAN in our DFT code at 500 eV (PAW, Γ point, dipole correction) then relaxed it for up to 12 steps, towards 0.12 eV/Å. Atoms tagged 0 stayed where the potentials put them, and those tagged 2 moved as one body. The undoped stacks' and crystalline oxides' values were calculated beforehand in our DFT code, with the same PAW files. A threshold shift is the vacuum step of a blank, which is the same stack with a layer of HfO₂, less this stack's. The learned potential is poor for open 4f shells, so it melted Y in place of Dy, and only the DFT relaxation tells the two apart. There Dy is trivalent, with its 4f electrons held in the core, so their levels are left out of the gap. The blank's layer has as many cations as this one. What HSE06 adds to the blank is taken from a blank with eight. No cell was tested for whether bonds still join the silica to the hafnia.", "check_against_measurements": "At this dose the method failed its check. With La, Al and Y, mean shifts from the blank were 0.165 V off, where predicting no shift gives 0.166, though the three came out in the measured order. From the stack with no layer, which wasn't the check's zero, they were 0.05 V off. The measured values were interpolated or scaled from other doses, and the other elements and quantities are unchecked at this one. Measured with Dy alone, in other stacks: about −0.25 V from a 1 nm cap, of which an unknown share reached the interface (Van Elshocht et al., Journal of Vacuum Science and Technology B 27, 209, 2009). No measured shift was compared for In.", "limits": "There is no silicon channel, gate metal or fixed charge, and the layer was put at the interface by hand. The potentials have no explicit long-range electrostatics. PET-MAD's energies favour large dipoles more than r²SCAN's do, so it probably exaggerates differences between layers. The slab's free faces can set its gap. The melt's height is fixed by an assumed volume for each oxide, which the added thickness mostly repeats.", "note": "This is one small glass. Its step scatters from glass to glass by 0.6 to 1.2 V, depending on the layer, so only the mean of many is a prediction. A state's shares are as our DFT code divides it among the atoms, and another division would give other shares.", "caution": "Some of these results are doubtful; see the notes after them.", "zero_of_the_shifts": "The blank only adds HfO₂ to HfO₂, which should shift nothing, yet its vacuum step lies 0.21 ± 0.05 V from that of the stack with no layer, for an unknown cause. So the zero of these shifts is unsure by about that much, and those from the blank were mostly more negative than the measured ones. This layer's mean shift is negative from the blank and positive from the stack with no layer, so the calculation doesn't show which way it moves a threshold.", "threshold_shift_of_all_cells_V": {"mean": -0.118, "standard_error": 0.064, "cells": 128, "mean_from_the_stack_with_no_layer": 0.095}, "r2SCAN": {"vacuum_step_hafnia_less_silica_eV": -1.678, "slab_gap_eV": 3.658, "highest_filled_state_shares": {"Si": 0.03, "O": 0.95, "Hf": 0.0, "In": 0.0, "Dy": 0.02}, "lowest_empty_state_shares": {"Si": 0.07, "O": 0.56, "Hf": 0.06, "In": 0.3, "Dy": 0.01}, "threshold_shift_V": 0.666, "largest_force_left_eV_per_angstrom": 0.06, "dopants": {"Dy": {"effective_coordination_number": 4.34, "oxygen_bond_angstrom": 2.214, "share_of_its_oxygens_on_Si": 0.67, "share_of_its_oxygens_on_Hf": 0.44}, "In": {"effective_coordination_number": 4.26, "oxygen_bond_angstrom": 2.08, "share_of_its_oxygens_on_Si": 0.88, "share_of_its_oxygens_on_Hf": 0.38}}, "Si_O_Si_bridges": 38, "oxygens_on_one_Si": 19, "O_O_bonds": 0}, "structure_from_the_learned_potentials": {"cell_angstrom": [10.5, 10.5, 28.0], "elements": "Si O Si Si Si O O O O Si O O Si O O O O O Si O O Si O O Si Si O Si O Si O O O O Si O O Si O Si O O O Si Si O Si Si Si O Si O O O Si O O O O O O O O Si O O O O O Si O O Hf O Hf O O O O O O Hf O O O Hf Hf O Hf O O Hf Hf Hf O O Hf O Hf O O Hf Hf Hf O Hf O O O Hf O O Hf Hf Hf O O O O O O Hf O O Hf O O O O O O O O O O Hf O O Hf Hf O O O O O O In O In O Dy Dy O O", "tags": "0000100111000100000111001101100111011011100001101100001110011011110010002212121222122121222221112111211221222211221221211221112222211111121111111111111111", "positions_angstrom": [[8.664, 9.329, 6.446], [10.185, 8.838, 6.385], [7.684, 6.596, 6.299], [7.259, 2.282, 8.725], [7.619, 8.047, 11.851], [2.057, 10.131, 6.367], [5.978, 1.662, 7.931], [2.444, 6.325, 12.426], [4.667, 5.09, 16.639], [2.784, 2.379, 9.376], [9.453, 3.037, 5.452], [3.985, 9.291, 7.842], [4.941, 5.082, 6.472], [0.5, 10.468, 10.584], [10.035, 4.465, 7.701], [1.264, 8.725, 8.431], [8.048, 9.364, 7.966], [1.68, 3.224, 8.498], [7.469, 8.053, 8.766], [3.406, 8.687, 12.188], [3.521, 7.448, 9.909], [5.151, 6.102, 15.444], [6.226, 5.941, 5.956], [8.746, 0.332, 5.836], [5.293, 4.398, 9.432], [2.703, 7.502, 11.331], [8.416, 2.32, 7.61], [7.919, 2.402, 11.586], [7.641, 1.638, 10.169], [5.539, 1.998, 6.386], [4.389, 0.881, 6.115], [8.396, 9.246, 12.587], [10.249, 10.354, 13.939], [8.493, 3.91, 11.515], [3.386, 0.126, 7.156], [4.164, 3.239, 9.534], [0.497, 5.02, 10.121], [2.026, 5.938, 6.32], [8.972, 1.38, 12.32], [4.857, 9.378, 11.879], [6.778, 3.778, 9.126], [6.88, 1.986, 5.463], [7.811, 8.13, 5.698], [4.512, 8.522, 9.144], [0.859, 4.606, 8.615], [2.329, 1.983, 10.865], [2.222, 8.5, 17.781], [1.22, 8.806, 6.809], [2.356, 6.624, 14.095], [5.437, 5.236, 10.817], [9.922, 4.499, 6.072], [8.8, 5.603, 5.677], [1.813, 5.718, 7.921], [5.887, 7.891, 8.625], [8.759, 0.122, 13.344], [1.647, 5.351, 14.721], [8.12, 6.574, 12.274], [4.932, 5.23, 8.076], [3.539, 5.602, 5.854], [1.164, 7.908, 10.902], [3.2, 9.814, 17.49], [0.9, 5.006, 5.556], [4.875, 9.647, 10.277], [0.895, 9.147, 9.919], [7.982, 8.185, 10.272], [6.033, 8.266, 12.174], [4.967, 3.49, 6.162], [1.839, 7.519, 6.067], [9.904, 4.882, 16.868], [8.409, 1.913, 6.039], [7.998, 6.759, 7.914], [3.024, 1.074, 8.4], [6.353, 5.224, 21.022], [7.465, 3.474, 20.731], [5.035, 0.193, 18.288], [10.186, 10.471, 20.534], [1.264, 3.033, 16.701], [7.796, 1.725, 22.545], [6.348, 10.296, 16.895], [4.987, 1.721, 22.497], [10.185, 3.467, 20.53], [3.689, 10.471, 22.12], [1.438, 7.962, 14.287], [2.217, 10.47, 20.728], [7.467, 10.476, 20.732], [0.048, 8.909, 15.369], [1.102, 1.721, 21.011], [5.926, 5.082, 18.896], [1.103, 8.721, 21.013], [2.545, 8.722, 22.543], [2.544, 1.724, 22.537], [8.941, 3.471, 22.118], [1.103, 5.22, 21.012], [0.03, 3.405, 18.304], [1.015, 1.628, 18.857], [8.233, 6.622, 17.791], [6.354, 8.725, 21.02], [9.07, 8.801, 18.602], [10.131, 6.91, 18.374], [8.88, 10.258, 16.619], [4.937, 10.474, 20.538], [5.127, 6.808, 18.371], [2.29, 1.299, 16.525], [8.94, 10.473, 22.12], [7.798, 5.222, 22.548], [0.26, 3.896, 15.016], [10.239, 1.722, 22.49], [4.988, 5.223, 22.496], [2.215, 6.971, 20.73], [6.351, 1.724, 21.021], [5.981, 2.312, 15.747], [7.399, 3.875, 16.895], [3.69, 6.97, 22.122], [3.687, 3.471, 22.121], [10.092, 0.103, 18.353], [10.184, 6.97, 20.53], [4.987, 8.721, 22.493], [6.054, 8.611, 18.785], [2.544, 5.221, 22.542], [3.265, 7.313, 18.102], [6.198, 1.791, 18.801], [8.943, 6.972, 22.121], [7.797, 8.728, 22.547], [0.843, 10.338, 16.693], [5.573, 3.428, 17.62], [4.017, 1.841, 17.482], [4.936, 6.972, 20.537], [10.239, 5.219, 22.487], [4.936, 3.471, 20.538], [2.216, 3.473, 20.725], [10.239, 8.716, 22.489], [9.364, 2.44, 15.315], [1.12, 8.83, 18.957], [9.084, 1.9, 18.079], [0.995, 7.719, 16.895], [7.631, 8.678, 17.156], [0.718, 5.256, 18.95], [7.465, 6.975, 20.737], [7.94, 1.641, 16.293], [8.18, 5.54, 15.98], [2.404, 1.364, 14.612], [6.335, 5.475, 14.493], [7.598, 0.528, 14.397], [8.864, 7.806, 15.637], [9.259, 5.115, 14.35], [4.901, 0.201, 12.732], [5.71, 1.472, 13.968], [6.58, 2.735, 12.516], [6.727, 4.981, 12.377], [3.908, 6.762, 14.647], [1.237, 1.386, 12.551], [10.205, 5.147, 12.045], [0.543, 3.368, 13.074], [6.007, 7.192, 16.413]]}, "structure_after_r2SCAN": {"cell_angstrom": [10.5, 10.5, 28.0], "elements": "Si O Si Si Si O O O O Si O O Si O O O O O Si O O Si O O Si Si O Si O Si O O O O Si O O Si O Si O O O Si Si O Si Si Si O Si O O O Si O O O O O O O O Si O O O O O Si O O Hf O Hf O O O O O O Hf O O O Hf Hf O Hf O O Hf Hf Hf O O Hf O Hf O O Hf Hf Hf O Hf O O O Hf O O Hf Hf Hf O O O O O O Hf O O Hf O O O O O O O O O O Hf O O Hf Hf O O O O O O In O In O Dy Dy O O", "tags": "0000100111000100000111001101100111011011100001101100001110011011110010002212121222122121222221112111211221222211221221211221112222211111121111111111111111", "positions_angstrom": [[8.664, 9.329, 6.446], [10.185, 8.838, 6.385], [7.684, 6.596, 6.299], [7.259, 2.282, 8.725], [7.684, 7.869, 11.81], [2.057, 10.131, 6.367], [5.978, 1.662, 7.931], [2.563, 6.003, 12.201], [4.853, 4.8, 16.45], [2.793, 2.378, 9.35], [9.453, 3.037, 5.452], [3.985, 9.291, 7.842], [4.941, 5.082, 6.472], [0.593, 10.33, 10.665], [10.035, 4.465, 7.701], [1.264, 8.725, 8.431], [8.048, 9.364, 7.966], [1.68, 3.224, 8.498], [7.469, 8.053, 8.766], [3.464, 8.385, 12.154], [3.528, 7.374, 9.783], [5.305, 5.776, 15.218], [6.226, 5.941, 5.956], [8.746, 0.332, 5.836], [5.279, 4.386, 9.413], [2.749, 7.279, 11.213], [8.416, 2.32, 7.61], [7.991, 2.2, 11.519], [7.68, 1.513, 10.08], [5.539, 1.998, 6.386], [4.389, 0.881, 6.115], [8.499, 9.011, 12.587], [10.398, 10.155, 13.784], [8.555, 3.712, 11.45], [3.386, 0.126, 7.156], [4.172, 3.224, 9.494], [0.51, 5.028, 10.102], [2.026, 5.938, 6.32], [9.052, 1.162, 12.191], [4.877, 9.153, 11.906], [6.78, 3.758, 9.18], [6.88, 1.986, 5.463], [7.811, 8.13, 5.698], [4.512, 8.522, 9.144], [0.859, 4.606, 8.615], [2.389, 1.945, 10.827], [2.485, 8.168, 17.448], [1.22, 8.806, 6.809], [2.524, 6.304, 13.857], [5.401, 5.222, 10.796], [9.922, 4.499, 6.072], [8.8, 5.603, 5.677], [1.813, 5.718, 7.921], [5.887, 7.891, 8.625], [8.892, -0.071, 13.241], [1.838, 5.055, 14.54], [8.175, 6.379, 12.164], [4.932, 5.23, 8.076], [3.539, 5.602, 5.854], [1.205, 7.746, 10.862], [3.437, 9.493, 17.148], [0.9, 5.006, 5.556], [4.849, 9.576, 10.333], [0.934, 9.026, 9.946], [8.035, 8.134, 10.249], [6.102, 8.089, 12.128], [4.967, 3.49, 6.162], [1.839, 7.519, 6.067], [10.077, 4.646, 16.71], [8.409, 1.913, 6.039], [7.998, 6.759, 7.914], [3.024, 1.074, 8.4], [6.684, 4.869, 20.685], [7.796, 3.119, 20.395], [5.264, -0.17, 17.982], [10.517, 10.116, 20.197], [1.49, 2.789, 16.462], [8.126, 1.37, 22.209], [6.505, 9.938, 16.552], [5.318, 1.366, 22.161], [10.516, 3.112, 20.193], [4.02, 10.116, 21.784], [1.575, 7.629, 13.987], [2.548, 10.115, 20.392], [7.798, 10.121, 20.395], [0.253, 8.612, 15.089], [1.432, 1.366, 20.674], [6.219, 4.781, 18.615], [1.434, 8.366, 20.677], [2.876, 8.367, 22.206], [2.875, 1.369, 22.2], [9.272, 3.116, 21.782], [1.434, 4.865, 20.675], [0.253, 3.086, 18.031], [1.32, 1.278, 18.509], [8.41, 6.327, 17.532], [6.685, 8.37, 20.683], [9.383, 8.429, 18.281], [10.39, 6.529, 18.018], [9.049, 10.007, 16.433], [5.268, 10.119, 20.201], [5.394, 6.484, 18.073], [2.479, 1.02, 16.367], [9.271, 10.118, 21.784], [8.129, 4.867, 22.211], [0.426, 3.632, 14.84], [10.57, 1.367, 22.153], [5.318, 4.868, 22.16], [2.546, 6.616, 20.393], [6.682, 1.369, 20.684], [6.109, 2.071, 15.661], [7.608, 3.533, 16.762], [4.02, 6.615, 21.785], [4.018, 3.116, 21.784], [10.342, -0.236, 18.071], [10.515, 6.615, 20.193], [5.318, 8.366, 22.156], [6.333, 8.288, 18.481], [2.875, 4.866, 22.206], [3.544, 7.007, 17.782], [6.525, 1.399, 18.449], [9.274, 6.616, 21.785], [8.128, 8.372, 22.21], [1.052, 10.026, 16.398], [5.727, 3.095, 17.484], [4.194, 1.529, 17.374], [5.267, 6.616, 20.2], [10.57, 4.864, 22.15], [5.267, 3.116, 20.201], [2.547, 3.118, 20.388], [10.57, 8.361, 22.153], [9.536, 2.197, 15.234], [1.422, 8.502, 18.638], [9.333, 1.575, 17.931], [1.262, 7.395, 16.572], [7.876, 8.377, 16.872], [1.049, 4.917, 18.635], [7.796, 6.62, 20.4], [8.088, 1.388, 16.197], [8.27, 5.189, 15.82], [2.577, 1.174, 14.456], [6.466, 5.083, 14.301], [7.733, 0.366, 14.277], [9.093, 7.542, 15.385], [9.412, 4.867, 14.224], [4.852, -0.097, 12.855], [5.807, 1.251, 13.881], [6.627, 2.496, 12.403], [6.783, 4.765, 12.209], [4.078, 6.452, 14.409], [1.375, 1.19, 12.469], [10.217, 4.99, 12.015], [0.6, 3.151, 12.916], [6.242, 6.856, 16.11]]}, "notes_on_the_results": {"known_limit": "Where our DFT code holds a lanthanide's 4f shell in the core, it uses pslibrary's PAW files with an added f projector. That projector was set by agreement with VASP, so a repeat in VASP isn't wholly independent. "}, "run_times": ["melt and quench of 2 cells with the learned potential PET-MAD, 64 runs (154 atoms): 1,740 to 5,097 s each on 4 vCPUs (AMD EPYC, Intel Xeon).", "r²SCAN relaxation in our DFT code, 128 runs (154 atoms): 79 to 1,364 s each on 16 vCPUs (AMD EPYC, Intel Xeon).", "HSE06 single point in our DFT code, 4 runs (154 atoms): 399 to 471 s each on 16 vCPUs (AMD EPYC)."]}